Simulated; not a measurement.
{"formula": "Rb3ScPu2S6", "space_group": "C2/m", "property": "magnetic ordering temperature, exchange couplings and magnons", "method": {"name": "r²SCAN+rVV10 fit to collinear orders' energies, with a classical Monte Carlo", "program": "The DFT code and UppASD 6.0.2", "known_error": "Our tests had too few crystals with such spins to give its error."}, "notes": ["These values belong to the calculated collinear order, which may well not be the real one, and another order would have others.", "The couplings are from the energies of collinear orders, with the relaxed crystal held. 16 runs were made, in cells of up to 48 atoms. The k-meshes have 16 to 63 points. The order's distortion, which is averaged out of the structure, is left out of these runs too. It lowers the calculated order, so the model can understate that order's stability and its ordering temperature.", "The Curie–Weiss temperature is much rougher than an ordering temperature, and can have the wrong sign where couplings compete.", "With the same couplings, quantum spins S would have mean-field and Curie–Weiss temperatures (S + 1)/S times as large as these classical ones.", "The remaining notes are on the crystal's structure and ground state.", "A partly filled 5f shell has several states in r²SCAN, and a calculation can end in one that is up to 0.1 eV per atom above the lowest, with another gap and another ranking of the magnetic orders.", "r²SCAN puts the filled 5f levels of plutonium too high and the empty ones too low, so the real gap may be much wider than r²SCAN's.", "With spin–orbit coupling a gap in r²SCAN+rVV10 is usually too narrow, so it needn't be nearer the real one than the gap without.", "r²SCAN+rVV10 can choose the wrong magnetic order, or give one to a crystal that really has none."], "caution": "Some of these results are doubtful; see the notes after them.", "structure": {"cell": {"a": 7.026, "b": 12.161, "c": 7.917, "beta": 107.17}, "sites": [["Rb", "2a", 0, 0, 0], ["Rb", "4g", 0, 0.3306, 0], ["Sc", "2d", 0, 0.5, 0.5], ["Pu", "4h", 0, 0.1664, 0.5], ["S", "4i", 0.2482, 0, 0.6919], ["S", "8j", 0.2218, 0.3419, 0.6908]], "relaxed_in": "r²SCAN+rVV10", "starting_structure": "a calculated one from the Alexandria database"}, "values": {"neel_temperature_K": null}, "ground_state": {"method": "r²SCAN+rVV10", "program": "dft", "energy_above_hull_meV_per_atom": 10, "magnetic_order": "antiferromagnetic"}, "notes_on_the_results": {"notes": ["The fit is too poor for any of the figures below to be given as a value. Such a misfit comes from couplings of more than two spins, from orbitals that are filled differently in different orders, or from longer couplings than could be fitted.", "They are fitted to E = −Σ J e·e over pairs of unit vectors, so a positive J favours parallel spins. There are 7 couplings, out to 8.1 Å, which take in those of longer bonds. Of the couplings, 4 are too small to tell from none, and taken as none. The fit has no separate term for one bond within that reach, at 8.11 Å, so its coupling is either missing or taken in by others. The fit misses the energies by 1.6 meV per spin, where those energies span 13 meV per spin. The spins are Pu 5.0 μB, by the orders' net moments. Spin–orbit coupling is left out, and the functional describes the f moments of Pu badly, so what follows may be far from the truth.", "The chief couplings in meV, each with the first atom's number of such neighbours and how their spins lie: Pu–Pu +3.48 (2 at 4.05 Å, half opposed), +2.39 (1 at 4.05 Å, parallel), −2.55 (2 at 7.03 Å, opposed).", "All of one atom's couplings add up to: Pu +7.49 meV. In such a sum each counts as positive where it favours this order. In the model, parallel spins lie 1.6 meV per spin above this order, with the structure held.", "Cooled in UppASD, the model ends in a spiral or canted state, 0.60 meV per spin below this order. That gain is 13.7% of the cooled state's energy. In that state the Pu–Pu pairs at 4.05 Å that are opposed in this order have a mean cosine of +0.34, and the Pu–Pu pairs at 4.05 Å that are parallel in this order have a mean cosine of +0.67. The gain is under twice what the fit misses its own energies by, so it doesn't show which state is really lower.", "In a classical Monte Carlo (UppASD) the cooled state orders at 9.6 K, against 33 K in mean field. That state isn't the collinear order that was calculated. In one direction its order has next to no stiffness, since its layers or chains are hardly coupled or since couplings cancel, and a lone layer or chain of such spins never quite orders. So the Monte Carlo's figure is only an estimate: the temperature at which the order spreads across the finite sample that was simulated, or across one of its layers. Whether and where the real crystal orders would depend on its anisotropy and on quantum fluctuations, which are left out. The Curie–Weiss temperature is +17 K for these classical spins.", "The remaining notes are on the crystal's structure and ground state.", "The ground state's moments on plutonium are the spins alone, without the orbital moments that spin–orbit coupling brings. The real moments on plutonium, and their order, may be quite different, or they may vanish.", "In its magnetic order, a distortion shifts atoms by up to 0.02 Å, which is averaged out in the structure that is given.", "The ground state's band edges weren't searched for again with spin–orbit coupling, so its gap with that may be too wide."]}, "run_times": {"this_property": ["r²SCAN+rVV10 single point, 16 runs (spin-polarised): from 49 s (12 atoms, 63 k-points) to 20 min (24 atoms, 32 k-points) on 16 vCPUs (Intel Xeon), summing to 78 min.", "UppASD, classical Heisenberg Monte Carlo temperature scan with the model's ground state (8 spins and 20 couplings per cell, supercells of some thousands of spins): 61 s on 16 vCPUs (Intel Xeon).", "Together these used 21 vCPU-hours."]}}